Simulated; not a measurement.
{"formula": "RbScS2", "space_group": "R-3m", "property": "lattice thermal conductivity", "of": {"temperature_K": 600}, "method": {"name": "the phonons' Boltzmann equation with three-phonon, four-phonon and isotope scattering, and wave-like tunnelling between branches, on forces from r²SCAN", "program": "The DFT code, phono3py 4.13 and FourPhonon 1.3, with our own scripts for the force constants", "known_error": "In our test of r²SCAN near 300 K on 7 crystals with such strongly damped phonons, it was typically a factor of 1.4 from the measured value, and mostly too low."}, "notes": ["The conductivity is a mean over directions, for the perfect lattice as it is at 0 K, whether or not that survives to this temperature.", "The force constants were fitted to the forces in 108 randomly displaced supercells, with Born charges found by perturbation theory with r²SCAN.", "The strongest bonds set the cubic forces' share, which says little of a loosely held atom.", "The carriers' medians are weighted by the heat that each mode carries, and that of the free path needn't be the product of the other two. These medians follow whichever modes still carry the heat, so more scattering can raise them.", "Branches are counted from the lowest at each wavevector.", "The phonons' mesh has 3,969 wavevectors, and a listed mode's share of the heat is that of all its equivalent wavevectors together. The modes nearest Γ also stand for the longer waves that the mesh misses, so their shares, and those of the lowest frequencies, depend on the mesh.", "Tunnelling between branches is in the conductivity, and is left out of the shares of the heat and of the medians.", "Wavevectors q are in the reciprocal axes of the conventional cell.", "The remaining notes are on the crystal's structure and ground state.", "The gap in r²SCAN is typically 20 to 30% too narrow, by our tests."], "caution": "Some of these results are doubtful; see the notes after them.", "structure": {"cell": {"a": 3.85, "c": 22.754}, "sites": [["Rb", "3a", 0, 0, 0], ["Sc", "3b", 0, 0, 0.5], ["S", "6c", 0, 0, 0.2278]], "relaxed_in": "r²SCAN", "starting_structure": "a measured one from the Crystallography Open Database"}, "values": {"conductivity_W_per_m_K": 2.2, "conductivity_by_axis_W_per_m_K": {"a": 2.5, "b": 2.5, "c": 1.8}, "isotopically_pure_conductivity_W_per_m_K": 2.2, "conductivity_in_100_nm_grains_W_per_m_K": 1.8, "conductivity_by_axis_within_one_100_nm_grain_W_per_m_K": {"a": 2.1, "b": 2.1, "c": 1.1}, "frequency_below_which_heat_is_carried_in_100_nm_grains_cm-1": {"50%": 82, "90%": 245}, "percent_of_heat_by_the_lowest_three_branches_in_100_nm_grains": 53, "lattice_thermal_diffusivity_mm2_per_s": 1.3, "isochoric_heat_capacity_MJ_per_m3_K": 1.67, "heat_carriers": {"median_free_path_nm": 7.2, "median_speed_km_per_s": 2.9, "median_lifetime_ps": 3.1, "percent_of_heat_capacity_that_carries_half_the_heat": 2.1}, "frequency_below_which_heat_is_carried_cm-1": {"50%": 61, "90%": 225}, "percent_of_heat_by_frequency_cm-1": {"0 to 50": 42, "50 to 100": 23, "100 to 150": 12, "150 to 200": 12, "200 to 250": 3, "250 to 300": 5, "over 300": 2}, "percent_of_heat_by_branch": {"1": 22, "2": 20, "3": 20, "4": 8, "5": 11, "6": 8, "7 to 12": 11}, "modes_that_carry_the_most_heat": [{"branch": 3, "at": "q = (0, 0, 1/3)", "equivalent_wavevectors": 2, "frequency_cm-1": 27, "speed_km_per_s": 5.5, "lifetime_ps": 69, "percent_of_heat": 4.5}, {"branch": 3, "at": "q = (1/21, 0, 0)", "equivalent_wavevectors": 6, "frequency_cm-1": 26, "speed_km_per_s": 5.4, "lifetime_ps": 26, "percent_of_heat": 4.1}, {"branch": 2, "at": "q = (1/21, 0, 1/3)", "equivalent_wavevectors": 6, "frequency_cm-1": 22, "speed_km_per_s": 3.3, "lifetime_ps": 52, "percent_of_heat": 2.8}, {"branch": 1, "at": "q = (0, 1/21, 1/3)", "equivalent_wavevectors": 6, "frequency_cm-1": 22, "speed_km_per_s": 3.3, "lifetime_ps": 48, "percent_of_heat": 2.7}, {"branch": 3, "at": "q = (0, 1/21, 1/3)", "equivalent_wavevectors": 6, "frequency_cm-1": 35, "speed_km_per_s": 5.0, "lifetime_ps": 20, "percent_of_heat": 2.5}, {"branch": 2, "at": "q = (1/21, 0, 0)", "equivalent_wavevectors": 6, "frequency_cm-1": 15, "speed_km_per_s": 3.3, "lifetime_ps": 31, "percent_of_heat": 1.9}, {"branch": 1, "at": "q = (1/21, 1/21, 1/3)", "equivalent_wavevectors": 12, "frequency_cm-1": 29, "speed_km_per_s": 3.2, "lifetime_ps": 18, "percent_of_heat": 1.5}, {"branch": 2, "at": "q = (1/21, 1/21, 1/3)", "equivalent_wavevectors": 12, "frequency_cm-1": 31, "speed_km_per_s": 3.1, "lifetime_ps": 17, "percent_of_heat": 1.3}], "heat_capacity_weighted_anharmonic_linewidth_percent_of_frequency": 4.5, "cubic_forces_at_classical_thermal_displacements_percent_of_harmonic": 27, "four_phonon_percent_of_heat_carrying_phonons_scattering": 14, "tunnelling_percent_of_conductivity": 7}, "ground_state": {"method": "r²SCAN", "program": "dft", "energy_above_hull_meV_per_atom": 0, "magnetic_order": "none"}, "notes_on_the_results": {"notes": ["The conductivity would be 17% higher without four-phonon scattering, and 2% lower in the relaxation-time approximation.", "Our own correction for the longest sound waves, which phono3py's mesh samples poorly, gives 9% of the conductivity.", "The grains' walls are taken to scatter every phonon. The conductivity in grains includes 0.16 W/(m K) of tunnelling, which was calculated again with the walls' scattering added to the modes' widths. The values by axis within one grain include tunnelling.", "Tunnelling isn't calculated again for the mean values without four-phonon scattering and with one isotope of each element, but is held at 0.16 W/(m K).", "By the fitted force constants, the lowest optical mode at Γ is 87 cm⁻¹, moving the atoms mostly perpendicular to c, with 55% of its kinetic energy on Rb, 26% on Sc and 19% on S; and the lowest mode of the waves that double the cell, at q = (0, 0, 3/2), is 60 cm⁻¹, moving the atoms mostly perpendicular to c, with 51% of its kinetic energy on S and 49% on Sc. A mode can be low because its atoms are heavy, so these shares needn't show which atom is held most loosely.", "At 600 K its phonons are strongly damped. Heat then also shifts their frequencies, which is left out, and can change the value by a third or more.", "A separate calculation of its harmonic spectrum, by frozen waves, found no imaginary mode at its own wavevectors."]}, "run_times": {"this_property": ["Drawing of randomly displaced supercells: 1 s on 4 vCPUs (Intel Xeon).", "r²SCAN single point, 26 runs (32 atoms): from 10 s (12 k-points) to 18 s (24 k-points) on 16 vCPUs (AMD EPYC), summing to 5.3 min.", "r²SCAN single point, 86 runs: from 10 s (16 atoms, 18 k-points) to 26 s (24 atoms, 20 k-points) on 4 vCPUs (AMD EPYC), summing to 23 min.", "r²SCAN DFPT permittivity and Born charges with their ground state (4 atoms, 196 k-points, further k-points of its own for the field's response): 25 s on 4 vCPUs (AMD EPYC).", "phono3py and FourPhonon, phonon Boltzmann transport with three-phonon scattering and randomly sampled four-phonon processes, after a fit of force constants to given forces (4 atoms, 3,969 three-phonon q-points): 4.8 min on 16 vCPUs (AMD EPYC).", "Together these used 4.2 vCPU-hours."]}}